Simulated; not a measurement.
{"formula": "MgP2O6", "space_group": "C2/c", "property": "doping limits", "method": {"name": "r²SCAN supercells of the charged native defects, at one k-point, corrected for their size, and set against HSE06's band edges", "program": "VASP 6.6.1, with our DFT code for the band edges and the permittivity, and pydefect 0.10.1 for the correction", "known_error": "Where two crystals' limits differed by 0.75 eV or more, the one with the lower value had reached the higher measured carrier density in 26 of 26 p-type pairs, mostly against three oxides, and 36 of 47 n-type ones, and in wide gaps the limits can be too hopeful by 0.7 eV or more."}, "notes": ["The limits are from vacancies of Mg, P and O; the vacancy of a whole P₄O₁₂ ion; interstitial Mg, P and O; the antisites O on Mg, O on P, Mg on O, P on O, P on Mg and Mg on P. Of the sites of O, only three were calculated. Net charges are in brackets, with any spin. With its electrons paired, each is taken at its usual charges, or, if it has none, at growing charges of both signs, up to one that is too great for it, and beyond 4 only as far as its ions' full charges lead. Unpaired electrons are tried where one of those states has a level for them. A listed state needn't be the defect's stable one anywhere in the gap, and at a high charge may include carriers that the host traps beside it. No molecular ion was calculated as an interstitial. The supercell has 108 atoms, and its images lie 10.0 Å apart. There, at one mean-value k-point, away from Γ, VASP relaxed 146 defect structures with PBEsol, and then, with r²SCAN, each defect's best at each charge that it held. A relaxation stops, often at its first step in the second functional, once it is predicted to gain under 4 meV more in the first or 8 meV in the second, and that gain is counted. One that runs out of steps may have up to 50 meV left. The size correction (after Kumagai and Oba) uses a static permittivity of 4.6 to 6.0 by axis.", "A limit is the Fermi level at which the first of these native defects costs nothing, and says nothing of whether a dopant dissolves or is shallow.", "Aligned by the mean electrostatic potential, HSE06's valence-band top lies 0.87 eV below r²SCAN's, and its conduction-band bottom 0.35 eV above r²SCAN's, whose gap is 6.52 eV with the supercell's settings. HSE06 can make a gap this wide too narrow, and both limits too hopeful. In our tests the limits were up to 0.7 eV too hopeful in main-group oxides and nitrides, and the gaps fell shortest in salts, while those of titanates and a tantalate were about right. The chemical potentials are bounded by the crystal's competing phases, calculated in our DFT code with r²SCAN at 0 K, and by O₂ at 1000 K and 1 bar, with free energies from CODATA and the NIST-JANAF tables. Any lower form of its own formula is ignored.", "The remaining notes are on the crystal's structure and ground state.", "The gap in r²SCAN is typically 20 to 30% too narrow, by our tests."], "caution": "Some of these results are doubtful; see the notes after them.", "structure": {"cell": {"a": 11.749, "b": 8.261, "c": 9.982, "beta": 119.04}, "sites": [["Mg", "4c", 0.25, 0.25, 0], ["Mg", "4e", 0, 0.5526, 0.25], ["P", "8f", 0.0088, 0.2383, 0.4768], ["P", "8f", 0.1972, 0.0096, 0.6967], ["O", "8f", 0.0289, 0.3809, 0.4033], ["O", "8f", 0.0493, 0.2588, 0.9185], ["O", "8f", 0.0759, 0.1072, 0.1517], ["O", "8f", 0.1444, 0.146, 0.5665], ["O", "8f", 0.2016, 0.4191, 0.8246], ["O", "8f", 0.2333, 0.0795, 0.8474]], "relaxed_in": "r²SCAN", "starting_structure": "a calculated one from the Materials Project"}, "values": {"host_band_gap_eV": 7.74, "p_type_limit_above_valence_band_eV": null, "n_type_limit_below_conduction_band_eV": null, "growth_for_these_limits": "the best for each doping", "are_only_lower_bounds": true}, "ground_state": {"method": "r²SCAN", "program": "our DFT code", "energy_above_hull_meV_per_atom": 0, "magnetic_order": "none"}, "notes_on_the_results": {"notes": ["p-type limit: not settled, since a calculation gave no energy for interstitial P (5+), which might pin first. The structures that did settle put it at 0.66 eV or more, counted from the valence-band top into the gap. With the Fermi level at that value, interstitial Mg (2+) costs nothing. This is with chemical potentials, counted from the elements at 0 K, of −7.11 eV for Mg, −4.81 eV for P and −1.10 eV for O, in equilibrium with O₂ gas at 1000 K and 1 bar and solid MgP₄O₁₁ from the Materials Project.", "In that growth, with the Fermi level at the valence-band top, the formation energies, in the order in which the donors would pin it, are −1.33 eV for interstitial Mg (2+), −1.89 eV for P on Mg (3+), −0.64 eV for the P₄O₁₂ vacancy (4+), −0.21 eV for the O vacancy (2+), 0.95 eV for Mg on O (4+), 0.63 eV for P on Mg (2+, spin 1/2), 2.08 eV for P on O (5+), 1.45 eV for Mg on O (3+, spin 1/2), 2.93 eV for P on O (4+, spin 1/2), 1.62 eV for Mg on O (2+), 3.15 eV for P on O (3+), 1.11 eV for the O vacancy (+, spin 1/2), 4.17 eV for the P₄O₁₂ vacancy (3+, spin 1/2), 5.17 eV for P on O (2+, spin 1/2), 6.70 eV for O on Mg (2+), 4.29 eV for interstitial Mg (+, spin 1/2), 5.15 eV for O on Mg (+, spin 1/2), 6.83 eV for Mg on O (+, spin 1/2), 7.17 eV for P on O (+) and 10.34 eV for O on P (+). Where a defect costs more at a greater charge, by these energies it never takes that charge with the Fermi level in the gap. For a lower form of Mg on O (4+) there is only a rough estimate from PBEsol, by which it would pin the Fermi level later. Interstitial Mg (2+) has 5 O at 1.97 to 2.22 Å.", "n-type limit: not settled, since a calculation gave no energy for the P vacancy (5−), which might pin first. The structures that did settle put it at 2.03 eV or more, counted from the conduction-band bottom into the gap. With the Fermi level at that value, the Mg vacancy (2−) costs nothing. This is with chemical potentials, counted from the elements at 0 K, of −3.92 eV for Mg, 0.00 eV for P and −3.23 eV for O, in equilibrium with elemental P and solid Mg₂P₂O₇ from the Materials Project.", "In that growth, with the Fermi level at the conduction-band bottom, the formation energies, in the order in which the acceptors would pin it, are −4.05 eV for the Mg vacancy (2−), −3.33 eV for interstitial O (2−), −1.18 eV for P on O (−), −3.35 eV for Mg on P (3−), −2.06 eV for O on Mg (3−, spin 1/2), −1.02 eV for Mg on O (4−), −1.09 eV for Mg on O (5−, spin 1/2), 0.58 eV for Mg on O (3−, spin 1/2), 1.50 eV for O on P (4−, spin 1/2), 3.19 eV for O on P (7−), 2.56 eV for O on P (5−), 1.20 eV for O on Mg (2−), 1.32 eV for Mg on O (2−), 1.43 eV for interstitial O (−, spin 1/2), 4.29 eV for O on P (3−), 1.49 eV for the Mg vacancy (−, spin 1/2), 6.23 eV for O on P (2−, spin 1/2), 3.97 eV for Mg on O (−, spin 1/2), 5.68 eV for O on Mg (−, spin 1/2) and 10.93 eV for O on P (−). Where a defect costs more at a greater charge, by these energies it never takes that charge with the Fermi level in the gap. For O on Mg (4−), a lower form of O on P (5−), a lower form of O on P (7−) and Mg on P (2−) there is only a rough estimate from PBEsol, by which each would pin the Fermi level later. Around the Mg vacancy (2−), its 6 nearest O (at first 2.01 to 2.09 Å away) move about 0.2 Å outwards.", "O on Mg (4+), O on Mg (3+), O on P (3+), O on P (2+), P on O (7+) and P on O (6+) are left out, since each doesn't hold that charge here, and takes electrons from the valence band or from distant atoms. P on O (3−) and P on O (2−) are left out, since each doesn't hold that charge here, and gives electrons to the conduction band or to distant atoms. O on P (6−) is left out, since it gave no energy, so a limit may in truth lie deeper in the gap. Whether a defect holds a charge was tested only in PBEsol or r²SCAN, so a state that is left out might be held with the Fermi level between r²SCAN's band edge and HSE06's. One of the runs for each of O on Mg (2+), O on P (+), P on O (7+), O on Mg (4−), O on P (−), O on P (3−) and O on P (7−) gave no usable energy, so a cheaper form may have been missed. A hole or an electron in a wide orbital that is made of a band's own states is taken to move with that band's edge from r²SCAN to HSE06. The formation energies above include that change, which is 1.74 eV for O on Mg (2+) and 1.74 eV for O on P (+).", "Another form of this crystal is 2 meV per atom lower, so this one may be unstable to a distortion that this supercell can't hold."]}, "run_times": {"this_property": ["Our DFT code, r²SCAN single point (36 atoms, 30 k-points): 37 s on 4 vCPUs (AMD EPYC).", "Our DFT code, HSE06 single point with band energies (36 atoms, 16 k-points, bands at 1 k-point): 1.8 min on 16 vCPUs (AMD EPYC).", "Our DFT code, r²SCAN single point with band energies (36 atoms, 48 k-points, bands at 4 k-points): 10 s on 16 vCPUs (AMD EPYC).", "Our DFT code, r²SCAN DFPT Γ-point phonons, permittivity and Born charges with their ground state (36 atoms, 30 k-points, further k-points of its own for the field's response): 94 s on 16 vCPUs (AMD EPYC).", "pydefect, finite-size charge corrections, 172 runs: 2 to 4 s each on 4 vCPUs, summing to 7.3 min.", "Our DFT code, r²SCAN DFPT permittivity and Born charges with their ground state (36 atoms, 30 k-points, further k-points of its own for the field's response): 28 s on 16 vCPUs (AMD EPYC).", "Our DFT code, RPA@r²SCAN dielectric matrix at one q-point with its ground state (36 atoms, 2 k-points, 1,767 empty bands, 150 eV screening cutoff): 60 s on 16 vCPUs (AMD EPYC).", "Our DFT code, DD-RSH-CAM single point (36 atoms, 16 k-points): 96 s on 16 vCPUs (AMD EPYC).", "Our DFT code, DD-RSH-CAM's screened stand-in single point with band energies (36 atoms, 16 k-points, bands at 1 k-point): 1.8 min on 16 vCPUs (AMD EPYC).", "Its runs, timed or not, include those on the perfect crystal, and any on an element, but not those behind its hull of competing phases."]}}